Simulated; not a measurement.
{"formula": "Cu3GeF8", "space_group": "C222", "property": "relaxed structure and formation energy", "method": {"name": "r²SCAN+U (U = 3 eV on Cu)", "program": "dft", "known_error": "On oxides, oxysalts and halides of mono- and divalent Cu in our tests, each left out of the fit of its elements' energies, it missed measured formation enthalpies by 0.02 eV per atom on average. Its competing phases and elements may have used any of our builds. Put on one zero, their energies agreed within 0.13 meV per atom in nine of ten, but about one magnetic run in fifty ended in another state."}, "notes": ["A learned potential took the relaxation's first steps, and DFT finished it. No distortion of lower symmetry was looked for, except any that an order of spins or orbitals brings, so the crystal may be unstable against one.", "The hull is built from a list of measured and predicted phases of these elements, in the same method. Most of those were relaxed by a learned potential and then loosely by DFT, which in a few left the potential's cell as it was.", "The energies of the metals with a U, and of O₂, F₂ and Cl₂, each have a shift that is fitted to measured formation enthalpies.", "The states at the Fermi level are averaged over about 0.1 eV.", "A label such as Cu1 counts that element's sites, in the structure's order.", "The formation energy is relative to Cu's fitted energy, diamond Ge and F₂'s fitted energy.", "Our list of phases has no other structure of this formula, so none was compared.", "r²SCAN+U can choose the wrong magnetic order, or give one to a crystal that really has none."], "caution": "Some of these results are doubtful; see the notes after them.", "values": {"formation_energy_eV_per_atom": -1.936, "energy_above_hull_meV_per_atom": 116, "band_gap_eV": 0.0, "states_at_fermi_level_per_eV_per_atom": 0.45, "unenhanced_sommerfeld_coefficient_mJ_per_K2_per_mol_of_atoms": 1.06, "density_g_per_cm3": 4.19, "volume_Å3_per_atom": 13.71, "magnetic_order": "ferromagnetic", "kind_of_order_is_decided_in_this_method": true, "net_moment_μB_per_formula_unit": 1.0, "dimensions_of_bonding": 3, "is_polar": false, "nearest_neighbours_Å": {"Ge–F": 1.8, "Cu–F": 1.9}, "neighbours": {"Cu1": "6 F (2 at 1.90 and 4 at 2.21 Å, the nearest two 180° apart) [CuF₆ octahedron, uneven bonds, angles 69 to 111°]", "Cu2": "6 F (2 at 2.05, 2 at 2.23 and 2 at 2.45 Å)", "Ge": "6 F (4 at 1.80 and 2 at 1.83 Å) [GeF₆ octahedron]", "F1": "3 Cu (1 at 1.90 and 2 at 2.05 Å)", "F2": "1 Ge at 1.83 Å and 2 Cu at 2.23 Å", "F3": "1 Ge at 1.80 Å and 2 Cu at 2.21 and 2.45 Å"}, "shortest_distances_of_other_pairs_Å": {"Cu–Ge": 3.11, "Cu–Cu": 3.17}, "lowest_mixture_of_other_formulas": [{"formula": "CuGeF6", "space_group": "P-1", "share_of_atoms": 0.667, "formation_energy_eV_per_atom": -2.374, "structure_is_by_analogy": true}, {"formula": "CuF2", "space_group": "P2_1/c", "share_of_atoms": 0.25, "formation_energy_eV_per_atom": -1.878, "structure_is_from": "the Materials Project"}, {"formula": "Cu", "share_of_atoms": 0.083}], "energy_above_that_mixture_meV_per_atom": 116}, "structure": {"cell": {"a": 5.324, "b": 9.936, "c": 6.221}, "sites": [["Cu", "2a", 0, 0, 0], ["Cu", "4k", 0.25, 0.25, 0.7666], ["Ge", "2d", 0, 0, 0.5], ["F", "4g", 0, 0.1913, 0], ["F", "4h", 0, 0.1841, 0.5], ["F", "8l", 0.2354, 0.0064, 0.7071]], "relaxed_in": "r²SCAN+U (U = 3 eV on Cu)", "before_relaxation": {"source": "a calculated one from the Alexandria database", "space_group": "C222", "cell": {"a": 5.343, "b": 9.972, "c": 6.355}, "sites": [["Cu", "2a", 0, 0, 0], ["Cu", "4k", 0.25, 0.25, 0.7703], ["Ge", "2d", 0, 0, 0.5], ["F", "4g", 0, 0.197, 0], ["F", "4h", 0, 0.1881, 0.5], ["F", "8l", 0.2396, 0.0085, 0.7039]]}}, "notes_on_the_results": {"notes": ["Through its 6 F, Cu1 shares edges with 4 Cu and 2 Ge. Through its 6 F, Cu2 shares edges with 2 Cu and 2 Ge, and corners with 4 Cu (Cu–F–Cu 146 to 147°). Through its 6 F, Ge shares edges with 6 Cu.", "The lowest calculated mixture of competing phases rests on the fitted energy of Cu, with which that metal's compounds are usually off by 0.1 eV for each of its atoms, and seldom by over 0.3. Alloys and other metal-rich compounds of Cu are left out in r²SCAN+U, and one of them might lower the mixture.", "Occupations of the d shells' natural orbitals, out of 1 for each spin, with U = 3 eV on Cu: Cu1, majority 1.00 × 4, 0.99 and minority 1.00 × 4, 0.48; Cu2, majority 1.00 × 3, 0.99 × 2 and minority 1.00 × 3, 0.99, 0.85.", "The electrons with a U may settle in several states, and this is the lowest that a search found in this cell.", "Any gap is under 0.05 eV. Its Fermi level lies about 0.2 eV below a gap of about 1.1 eV, with 1 hole between them for every 12 atoms.", "The crystal comes out as a metal with its U, which suits insulators: a U favours moments, and an order of charges or orbitals that would open a gap can be missed."]}, "run_times": {"relaxation_and_ground_state": ["The learned potential PET-MAD, first guess at the structure, which DFT may not use (12 atoms): 13 s on 4 vCPUs (AMD EPYC).", "r²SCAN+U single point, 9 runs (12 atoms): from 13 s (36 k-points, spin-polarised, light settings) to 30 s (180 k-points, spin-polarised, light settings) on 4 vCPUs (AMD EPYC), summing to 3.2 min.", "r²SCAN+U single point, 9 runs (spin-polarised): from 17 s (24 atoms, 72 k-points, light settings) to 1.8 min (24 atoms, 288 k-points) on 16 vCPUs (AMD EPYC), summing to 4.9 min.", "r²SCAN+U search for the lowest filling of the orbitals, 2 runs (12 atoms, 3×3×3 k-mesh, spin-polarised, light settings): 22 to 50 s each on 4 vCPUs (AMD EPYC).", "r²SCAN+U relaxation (12 atoms, 240 k-points, spin-polarised, 8 steps): 46 s on 16 vCPUs (AMD EPYC).", "r²SCAN+U single point (12 atoms, 135 k-points, spin-polarised, light settings): 1.9 min on 4 vCPUs (AMD EPYC).", "r²SCAN+U single point (24 atoms, 72 k-points, spin-polarised, light settings): 43 s on 16 vCPUs (AMD EPYC).", "r²SCAN+U single point with band energies, 2 runs (12 atoms, 576 k-points, spin-polarised): 32 s (bands at 4 k-points) and 52 s (bands at 256 k-points) on 16 vCPUs (AMD EPYC).", "Together these used 2.5 vCPU-hours."]}}